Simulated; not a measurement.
{"formula": "CaLaAgTe2Se", "space_group": "Cmcm", "property": "effective masses", "method": {"name": "r²SCAN+rVV10 without spin–orbit coupling or phonons, as the bare bands' conductivity masses, averaged over each edge's carriers at 300 K", "program": "The DFT code and BoltzTraP2 26.3.1", "known_error": "In our tests against HSE06 with spin–orbit coupling, r²SCAN's mean masses were 8% off for the electrons of 12 semiconductors and 13% off for the holes of nine, which were mostly too light."}, "notes": ["A carrier's mass is the harmonic mean over directions.", "The distance to the next band is the least at one k-point, among the states within 0.1 eV of the edge.", "Spin–orbit coupling on its heavy atoms can change the masses markedly.", "Coordinates of k are in the reciprocal axes of the conventional cell.", "The remaining notes are on the crystal's structure and ground state.", "r²SCAN+rVV10 puts Cu's and Ag's filled d levels too high, so such a compound's gap is typically 0.6 to 1.1 eV too narrow, and can close.", "With spin–orbit coupling a gap in r²SCAN+rVV10 is usually too narrow, so it needn't be nearer the real one than the gap without."], "values": {"electron_mass_mₑ": 0.81, "electron_masses_by_direction_mₑ": {"along a": 0.47, "along c": 1.2, "along b": 1.3}, "electron_density_of_states_mass_mₑ": 0.98, "effective_density_of_conduction_states_at_300_K_per_cm3": 2.4e+19, "conduction_bottom_at": "zone-boundary point k = (0, 1, 0)", "distance_to_the_next_conduction_band_eV": 0.15, "hole_mass_mₑ": 0.69, "hole_masses_by_direction_mₑ": {"along c": 0.48, "along a": 0.74, "along b": 1.1}, "hole_density_of_states_mass_mₑ": 0.66, "effective_density_of_valence_states_at_300_K_per_cm3": 1.3e+19, "valence_top_at": "Γ", "distance_to_the_next_valence_band_eV": 0.19}, "structure": {"cell": {"a": 4.375, "b": 14.317, "c": 11.137}, "sites": [["Ag", "4c", 0, 0.4805, 0.25], ["Ca", "4c", 0, 0.7383, 0.25], ["La", "4a", 0, 0, 0], ["Te", "8f", 0, 0.3463, 0.0699], ["Se", "4c", 0, 0.0917, 0.25]], "relaxed_in": "r²SCAN+rVV10", "starting_structure": "a calculated one from the Open Quantum Materials Database"}, "ground_state": {"method": "r²SCAN+rVV10", "program": "dft", "energy_above_hull_meV_per_atom": 99, "magnetic_order": "none"}, "run_times": {"this_property": ["r²SCAN+rVV10 single point with band energies, 5 runs (12 atoms, 24 k-points): from 10 s (bands at 42 k-points) to 27 s (bands at 320 k-points) on 16 vCPUs (AMD EPYC), summing to 1.7 min.", "r²SCAN+rVV10 single point with band energies (12 atoms, 24 k-points, bands at 4 k-points): 13 s on 4 vCPUs (AMD EPYC).", "BoltzTraP2, band interpolation and Boltzmann transport (12 atoms, 6 bands, 464 irreducible k-points): 12 s on 4 vCPUs (AMD EPYC).", "Together these used 29 vCPU-minutes."]}}